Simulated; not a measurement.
{"series": "one dangling bond's passivants (at H101, a dangling bond on Si, backed by three N) in a stack of SiO₂ on Si₃N₄ (model 2), by the passivant", "what_changes": "the passivant", "about": "These values are gathered from the members' own records, and the series may have further members that aren't given here. A pair of members is compared in the methods that have both. The methods disagree on it if two put it in opposite orders, each by more than any stated margin, and it's otherwise too close to tell if one is within that margin. Signs are counted likewise. A percentage is null where the mean size is within the margin. Agreement between methods doesn't show that they're right.", "quantities": [{"quantity": "the binding energy against the free atoms or radicals, in eV, with the Fermi level at mid-gap in amorphous Si₃N₄", "methods_and_checks": ["Plane-wave PAW DFT, with waves that fade out about a cutoff of 510 eV and end at 561, the one k-point (¼, ¼, ¼) and 0.01 eV of Gaussian smearing. The meta-GGA r²SCAN and the screened hybrid HSE06 each relaxed all the atoms, at a fixed lattice. The learned potential PET-MAD proposed the forms. Each defect is in its lowest held charge, and a group such as OH is whole unless a note says otherwise. A layer's band edges are calculated apart, in the same functional on a k-mesh, and lined up by the potential at its inner atoms. They are the bulk material's, and lack a thin layer's confinement, though a monolayer's are those of the lone sheet. A crystal's have r²SCAN's shift from spin–orbit coupling, which nothing else has, and a glass's lie in the tails of its bands. Against 10 measured activation energies of H₂'s reaction with dangling bonds and of the H's loss, with zero-point terms, HSE06 was 0.35 eV off on average (16% of their size). That missed our marks, but beat predicting no change between like cases. The others' mean misses were: HISS 0.36 eV (17%), r²SCAN 0.39 eV (18%). At the Si and Ge of a channel, its barriers counted from H₂ in the gas were on average 0.33 eV too low (21%), and its energies to free an H atom 0.48 eV too high (18%). Some of the measured barriers count from H₂ dissolved in the oxide, which could move that first error by 0.1 eV (6%) either way. Those are all in Si, SiGe, SiC or SiO₂, and no other material's, passivant's or step's energy was checked. r²SCAN's anharmonic X–H stretches were on average 2.6% from 12 measured ones, some of them on free surfaces. That failed our check, as it did no better between like cases than predicting no change. Against 10 measured levels of dangling bonds at Si and SiC under SiO₂, HSE06 was 0.58 eV off on average (28% of the gap). That failed our check, as it did no better between like cases than predicting no change. On Si its +1/0 levels were on average 0.31 eV too low (28%), and its 0/−1 levels 0.13 eV too high (12%). On SiC those of a C adatom over a second-layer C, which may not be the measured centre, were 2.01 eV too high (62%). Against 46 measured levels of main-group defects in bulk crystals, placed in the middle of such stacks' channels, HSE06 gave a value for 43, and was 0.13 eV off on average (7% of the gap). That missed our marks, but beat predicting no change between like cases. Against 24 measured levels of transition metals placed likewise, HSE06 was 0.18 eV off on average (13% of the gap). That passed our check. Against 9 measured levels in insulators, which are less surely assigned, HSE06 gave a value for 7, and was 0.54 eV off on average (8% of the insulator's calculated gap), mostly too low. That missed our marks, but beat predicting no change between like cases. Against 36 measured valence offsets at insulators, HSE06 was 0.73 eV off on average (36% of their size), mostly too low. That missed our marks, but beat predicting no change between like cases. HSE06's isotropic hyperfine couplings were a median of 22% from 9 measured ones. That missed our marks, but beat predicting no change between like cases. For SiO₂ on Si₃N₄ (model 2), the HSE06 barrier for holes from amorphous Si₃N₄ into amorphous SiO₂, as a mean over its interfaces, is 0.03 eV (1%) over one laboratory's measurement. At the nitride's K centre (a dangling bond on Si with three N behind it), HSE06 had the neutral's spin on that Si, as measured, at 6 of 6 sites, and the measured negative U at 2 of 6 sites (with no value at 1). The mean of its two levels was 1.22 eV too low (27% of the gap). This is no independent check. "], "members": [{"member": "Cl", "note": "The stack was built round an H atom at this site, so a larger passivant may have less room than one that was there as the insulator grew.", "HSE06": 4.19, "HISS": 4.3, "r²SCAN": 4.35}, {"member": "H", "HSE06": 4.05, "HISS": 4.13, "r²SCAN": 4.06}], "agreement": {"margin": 0.05, "all methods": {"on_each_member's_sign": {"agree": 2, "disagree": 0}, "on_each_pair's_order": {"agree": 1, "disagree": 0}}, "HISS against HSE06": {"on_each_member's_sign": {"agree": 2, "disagree": 0}, "on_each_pair's_order": {"agree": 1, "disagree": 0}, "mean_difference": 0.095, "mean_absolute_difference_as_percent_of_the_mean_size": 2.3, "mean_absolute_difference_in_changes_between_members_as_percent_of_their_mean_size": 21.4}, "r²SCAN against HSE06": {"on_each_member's_sign": {"agree": 2, "disagree": 0}, "on_each_pair's_order": {"agree": 1, "disagree": 0}, "mean_difference": 0.085, "mean_absolute_difference_as_percent_of_the_mean_size": 2.1, "mean_absolute_difference_in_changes_between_members_as_percent_of_their_mean_size": 107.1}}}, {"quantity": "the energy that passivation takes up, in eV, with atoms exchanged with their elements and the Fermi level at mid-gap in amorphous Si₃N₄", "methods_and_checks": ["Plane-wave PAW DFT, with waves that fade out about a cutoff of 510 eV and end at 561, the one k-point (¼, ¼, ¼) and 0.01 eV of Gaussian smearing. The meta-GGA r²SCAN and the screened hybrid HSE06 each relaxed all the atoms, at a fixed lattice. The learned potential PET-MAD proposed the forms. Each defect is in its lowest held charge, and a group such as OH is whole unless a note says otherwise. A layer's band edges are calculated apart, in the same functional on a k-mesh, and lined up by the potential at its inner atoms. They are the bulk material's, and lack a thin layer's confinement, though a monolayer's are those of the lone sheet. A crystal's have r²SCAN's shift from spin–orbit coupling, which nothing else has, and a glass's lie in the tails of its bands. Against 10 measured activation energies of H₂'s reaction with dangling bonds and of the H's loss, with zero-point terms, HSE06 was 0.35 eV off on average (16% of their size). That missed our marks, but beat predicting no change between like cases. The others' mean misses were: HISS 0.36 eV (17%), r²SCAN 0.39 eV (18%). At the Si and Ge of a channel, its barriers counted from H₂ in the gas were on average 0.33 eV too low (21%), and its energies to free an H atom 0.48 eV too high (18%). Some of the measured barriers count from H₂ dissolved in the oxide, which could move that first error by 0.1 eV (6%) either way. Those are all in Si, SiGe, SiC or SiO₂, and no other material's, passivant's or step's energy was checked. r²SCAN's anharmonic X–H stretches were on average 2.6% from 12 measured ones, some of them on free surfaces. That failed our check, as it did no better between like cases than predicting no change. Against 10 measured levels of dangling bonds at Si and SiC under SiO₂, HSE06 was 0.58 eV off on average (28% of the gap). That failed our check, as it did no better between like cases than predicting no change. On Si its +1/0 levels were on average 0.31 eV too low (28%), and its 0/−1 levels 0.13 eV too high (12%). On SiC those of a C adatom over a second-layer C, which may not be the measured centre, were 2.01 eV too high (62%). Against 46 measured levels of main-group defects in bulk crystals, placed in the middle of such stacks' channels, HSE06 gave a value for 43, and was 0.13 eV off on average (7% of the gap). That missed our marks, but beat predicting no change between like cases. Against 24 measured levels of transition metals placed likewise, HSE06 was 0.18 eV off on average (13% of the gap). That passed our check. Against 9 measured levels in insulators, which are less surely assigned, HSE06 gave a value for 7, and was 0.54 eV off on average (8% of the insulator's calculated gap), mostly too low. That missed our marks, but beat predicting no change between like cases. Against 36 measured valence offsets at insulators, HSE06 was 0.73 eV off on average (36% of their size), mostly too low. That missed our marks, but beat predicting no change between like cases. HSE06's isotropic hyperfine couplings were a median of 22% from 9 measured ones. That missed our marks, but beat predicting no change between like cases. For SiO₂ on Si₃N₄ (model 2), the HSE06 barrier for holes from amorphous Si₃N₄ into amorphous SiO₂, as a mean over its interfaces, is 0.03 eV (1%) over one laboratory's measurement. At the nitride's K centre (a dangling bond on Si with three N behind it), HSE06 had the neutral's spin on that Si, as measured, at 6 of 6 sites, and the measured negative U at 2 of 6 sites (with no value at 1). The mean of its two levels was 1.22 eV too low (27% of the gap). This is no independent check. "], "members": [{"member": "Cl", "note": "The stack was built round an H atom at this site, so a larger passivant may have less room than one that was there as the insulator grew.", "HSE06": -2.89, "HISS": -3.1, "r²SCAN": -3.06}, {"member": "H", "HSE06": -1.78, "HISS": -1.87, "r²SCAN": -1.72}, {"member": "P in place of the Si", "note": "With the passivant: In HSE06's charge −2 every held start rebonded, so that the defect left the site at which it was made, or spread into the glass. A level to a charge that stayed includes that rearrangement, which needn't be undone when the carrier returns. With the passivant: In HSE06's charge −2 one of the stack's own H atoms has left its bond (N84–H85), which makes another defect. Its energy and levels include that reaction.", "HSE06": 0.19, "HISS": 0.27, "r²SCAN": 0.37}], "agreement": {"margin": 0.05, "all methods": {"on_each_member's_sign": {"agree": 3, "disagree": 0}, "on_each_pair's_order": {"agree": 3, "disagree": 0}}, "HISS against HSE06": {"on_each_member's_sign": {"agree": 3, "disagree": 0}, "on_each_pair's_order": {"agree": 3, "disagree": 0}, "mean_difference": -0.0733, "mean_absolute_difference_as_percent_of_the_mean_size": 7.8, "mean_absolute_difference_in_changes_between_members_as_percent_of_their_mean_size": 9.4}, "r²SCAN against HSE06": {"on_each_member's_sign": {"agree": 3, "disagree": 0}, "on_each_pair's_order": {"agree": 3, "disagree": 0}, "mean_difference": 0.0233, "mean_absolute_difference_as_percent_of_the_mean_size": 8.4, "mean_absolute_difference_in_changes_between_members_as_percent_of_their_mean_size": 11.4}}}]}